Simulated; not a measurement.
{"material": "A free film of tetragonal (P4₂/nmc) Hf0.5Zr0.5O2 with (101) faces, 6 layers of cations thick, at its crystal's own lattice, bare, doped with 1 × (1 Sr for Hf and 1 O vacancy) in the cell", "series": ["A free film of a compound in the phase tetragonal (P4₂/nmc) with (101) faces, 6 layers of cations thick, at its crystal's own lattice, bare, doped with 1 × (1 Sr for the host's cation and 1 O vacancy) in the cell. What changes is the compound.", "A free film of Hf0.5Zr0.5O2, 6 layers of cations thick, with 4 in each, at its crystal's own lattice, doped with 1 × (1 Sr for Hf and 1 O vacancy) in the cell. What changes is the phase and its face.", "A free film of tetragonal (P4₂/nmc) Hf0.5Zr0.5O2 with (101) faces, 6 layers of cations thick, at its crystal's own lattice, bare, doped with 1 × (a dopant's neutral group) in the cell. What changes is the dopant.", "A free film of tetragonal (P4₂/nmc) Hf0.5Zr0.5O2 with (101) faces, 6 layers of cations thick, at its crystal's own lattice, with both faces ended alike, doped with 1 × (1 Sr for Hf and 1 O vacancy) in the cell. What changes is the ending."], "method": "Plane-wave PAW DFT in VASP 6.6.1, with static nuclei and a 600 eV cutoff, on a neutral periodic film of Zr12Hf11SrO47 with 14 Å of vacuum and a dipole correction. It was cut from the crystal's r²SCAN+rVV10 structure (indexed on a cell of 3.580, 3.580 and 5.181 Å at 90.0°, 90.0° and 90.0°), with a face of 7.159 × 7.243 Å at 60.4°. Hf and Zr fill alternate planes, which cross the film. Energies are on a 1×2 k-mesh that is shifted off Γ. Levels are on a 2×2 one with Γ, which can miss a band's edge, and so are HSE06's energies, as differences from r²SCAN+rVV10's. One-shot HSE06 is HSE06's energy and levels on r²SCAN+rVV10's orbitals, without self-consistency. There is no vibrational energy, substrate or electrode. The cell has 24 cation sites, 4 in each layer, so the dopants aren't dilute. At each depth the learned potential PET-MAD, with an electrostatic term of ours, searched their sites and surroundings, from the undoped film's r²SCAN+rVV10 structure. The dopants stay in the named layers of cations, or for an anion beside them, and anything that only balances their charge may lie about a layer further. The middle is only 2 layers under a face's, so it isn't the bulk. It is both central layers, which dopants may share, so the sign of the vacuum's step there can depend on which the search took. A dopant may also take a Zr's place, and that Zr then takes a nearby Hf's in its layer. r²SCAN+rVV10 relaxed the lowest few, with every atom free and steps from PET-MAD, and the other functionals' values are single points on the lowest that keeps the phase, or failing that the lowest. For the solution energy the undoped film takes up 1 cation of rock-salt SrO and gives off 1 cation of monoclinic HfO2. By our own mark, a doped film keeps its phase if the bonds of the half of its cations that lie furthest from the dopants are, as vectors, within 0.16 Å of the undoped film's on average.", "known_errors": ["r²SCAN+rVV10's segregation energies, against 4 estimated from annealed surfaces (Y in ZrO2 and Al2O3, Ca in MgO and Mg in Al2O3): 143% off on average (our mark is 50%), and 3 are too large in size; 4 of 4 have the right sign. This missed our marks. Their trends across dopants, and the solution energies, are unchecked.", "The crystals' ionisation energies in HSE06, one-shot or self-consistent, against 9 from photoemission on oxides and GaN: 7% off on average (our mark is 10%), and 3 are too large in size; the changes between them are 71% off (mark 50%), and 24 of 27 go the right way. This missed our marks.", "A search with twice the effort, from another seed, found a lower form, by over 0.05 eV a cell, in 3 of 35 of the dopants' depths that keep their phase. The largest gain was 1.05 eV a cell, or 70% of their mean solution energy.", "In PBEsol, Quantum ESPRESSO's energies for each area differ from VASP's by 1.1% on average, in 82 of our bare films.", "On average over the 306 of our bare Hf0.5Zr0.5O2 films that had both, one-shot HSE06 differs from self-consistent HSE06 by 0.2% in the energy for each area, +0.05 eV (+0.6%) in the ionisation energy and +0.13 eV (+2.4%) in the gap.", "A dopant's own empty level may be further off. One-shot gaps are wider than self-consistent ones by 10% in TiO2, 32% in CeO2, and within 5% of them in our other compounds that had both.", "A doped film often has several nearly tied forms, and which is lowest can change the vacuum's step by 1 eV, or as much as its whole size."], "doubts": ["Some of these results are doubtful; see the notes after them."], "thickness_at_the_crystal's_density_nm": 1.77, "about_the_edges": "Against the vacuum beside each face. The film's own edges are its last filled and first empty levels, wherever in the film they lie.", "the_undoped_film's_own_edges_eV": {"r²SCAN+rVV10": {"top": {"ionisation_energy": 7.13, "electron_affinity": 2.75}, "bottom": {"ionisation_energy": 7.14, "electron_affinity": 2.77}, "gap": 4.37}, "one-shot HSE06": {"top": {"ionisation_energy": 7.87, "electron_affinity": 2.24}, "bottom": {"ionisation_energy": 7.89, "electron_affinity": 2.26}, "gap": 5.63}}, "about_the_sites": "Coordinations are Hoppe's effective ones, with their weighted bond lengths, and charges are Bader's. A vacancy's place is the undoped film's O site that is left over when the others are paired with the doped film's anions. Those often move so that two or more sites share the vacancy, and another of them, a few Å away, could then as well have been given.", "with_the_dopants": {"in the top layer": {"search": "PET-MAD relaxed 580 starts, of which 136 left the phase, and r²SCAN+rVV10 relaxed 4. Of PET-MAD's starts, 8 came from the forms that like dopants or hosts take. The others ended -0.43 (out of the phase), +0.01 and +0.01 eV from this one.", "r²SCAN+rVV10_change_in_the_bonds_far_from_them_A": 0.09, "that_change_in_each_layer_from_the_top_A": [0.52, 0.43, 0.33, 0.17, 0.06, 0.05], "solution_energy_eV_per_Sr": {"r²SCAN+rVV10": -1.892, "r²SCAN": -1.972, "PBEsol": -1.874, "LDA": -1.885, "one-shot HSE06": -2.134, "methods_agree_on_the_sign": "yes"}, "change_from_the_undoped_film_in_the_top's_vacuum_over_the_bottom's_eV": {"r²SCAN+rVV10": -0.26, "r²SCAN": -0.26, "PBEsol": -0.31, "LDA": -0.32}, "the_film's_own_edges_eV": {"r²SCAN+rVV10": {"top": {"ionisation_energy": 6.35, "electron_affinity": 2.48}, "bottom": {"ionisation_energy": 6.64, "electron_affinity": 2.77}, "gap": 3.87}, "one-shot HSE06": {"top": {"ionisation_energy": 7.13, "electron_affinity": 1.98}, "bottom": {"ionisation_energy": 7.41, "electron_affinity": 2.26}, "gap": 5.15}}, "r²SCAN+rVV10_sites": [{"what": "Sr", "depth_under_the_top_layer_A": -0.13, "coordination": 7.0, "bond_A": 2.513, "bader_charge_e": 1.63}, {"what": "O vacancy", "depth_under_the_top_layer_A": 0.77, "distances_to_those_before_A": [4.09]}]}, "in the second layer": {"search": "PET-MAD relaxed 584 starts, of which 121 left the phase, and r²SCAN+rVV10 relaxed 4. Of PET-MAD's starts, 12 came from the forms that like dopants or hosts take. The others ended -0.20 (out of the phase), +0.00 and +0.36 eV from this one.", "r²SCAN+rVV10_change_in_the_bonds_far_from_them_A": 0.03, "that_change_in_each_layer_from_the_top_A": [0.53, 0.41, 0.16, 0.05, 0.02, 0.03], "solution_energy_eV_per_Sr": {"r²SCAN+rVV10": -0.774, "r²SCAN": -0.903, "PBEsol": -0.873, "LDA": -0.829, "one-shot HSE06": -1.005, "methods_agree_on_the_sign": "yes"}, "change_from_the_undoped_film_in_the_top's_vacuum_over_the_bottom's_eV": {"r²SCAN+rVV10": -0.94, "r²SCAN": -0.94, "PBEsol": -0.86, "LDA": -0.87}, "the_film's_own_edges_eV": {"r²SCAN+rVV10": {"top": {"ionisation_energy": 6.19, "electron_affinity": 1.97}, "bottom": {"ionisation_energy": 7.15, "electron_affinity": 2.93}, "gap": 4.22}, "one-shot HSE06": {"top": {"ionisation_energy": 6.93, "electron_affinity": 1.53}, "bottom": {"ionisation_energy": 7.89, "electron_affinity": 2.49}, "gap": 5.4}}, "r²SCAN+rVV10_sites": [{"what": "Sr", "depth_under_the_top_layer_A": 2.94, "coordination": 7.8, "bond_A": 2.464, "bader_charge_e": 1.6}, {"what": "O vacancy", "depth_under_the_top_layer_A": 0.78, "distances_to_those_before_A": [4.02]}]}}, "r²SCAN+rVV10_structure_with_the_dopants_in_the_top_layer": {"cell_A": [[7.159, 0.0, 0.0], [3.58, 6.297, 0.0], [0.0, 0.0, 30.5]], "fractional_positions": {"O": "0.6217 0.2655 0.7711; 0.5565 0.7964 0.7617; 0.1549 0.7931 0.7598; 0.1524 0.1923 0.7593; 0.7628 0.9556 0.7168; 0.7915 0.3971 0.7106; 0.3173 0.4169 0.7105; 0.4550 0.6805 0.6775; 0.0103 0.0150 0.6725; 0.4338 0.0727 0.6686; 0.9445 0.6210 0.6634; 0.6027 0.2940 0.6350; 0.0821 0.2730 0.6228; 0.6233 0.7594 0.6111; 0.2071 0.6893 0.6105; 0.8234 0.9766 0.5821; 0.3256 0.3302 0.5717; 0.7756 0.4051 0.5673; 0.2755 0.9506 0.5668; 0.9375 0.6168 0.5329; 0.4258 0.5953 0.5254; 0.5390 0.0160 0.5154; 0.9648 0.0660 0.5147; 0.1426 0.2818 0.4820; 0.6115 0.2709 0.4749; 0.6475 0.6828 0.4710; 0.1267 0.7175 0.4691; 0.2749 0.9384 0.4320; 0.7725 0.9254 0.4290; 0.8395 0.3570 0.4198; 0.3096 0.3747 0.4192; 0.4613 0.5935 0.3821; 0.9518 0.5915 0.3802; 0.9776 0.0273 0.3729; 0.4731 0.0375 0.3726; 0.6133 0.2594 0.3325; 0.1137 0.2553 0.3321; 0.1545 0.6941 0.3241; 0.6507 0.6978 0.3238; 0.2912 0.9166 0.2864; 0.7926 0.9191 0.2860; 0.8127 0.3598 0.2782; 0.3127 0.3586 0.2780; 0.9533 0.5843 0.2356; 0.4541 0.5825 0.2355; 0.4881 0.0274 0.2291; 0.9921 0.0280 0.2289", "Sr": "0.9558 0.5941 0.7466", "Zr": "0.4576 0.1106 0.7417; 0.4638 0.5873 0.7412; 0.7642 0.9424 0.6486; 0.2771 0.9267 0.6361; 0.0922 0.2684 0.5485; 0.6178 0.2409 0.5452; 0.4453 0.5728 0.4501; 0.9579 0.5649 0.4486; 0.2973 0.8927 0.3539; 0.7935 0.8928 0.3533; 0.6295 0.2183 0.2592; 0.1308 0.2130 0.2587", "Hf": "0.9383 0.0967 0.7393; 0.7578 0.4657 0.6454; 0.2676 0.4139 0.6438; 0.1049 0.7715 0.5464; 0.6054 0.7346 0.5438; 0.4535 0.0804 0.4501; 0.9491 0.0643 0.4476; 0.7938 0.3992 0.3521; 0.2918 0.3955 0.3512; 0.1317 0.7295 0.2566; 0.6316 0.7294 0.2562"}}, "notes_on_the_results": {"doubts": ["The film with the dopants in the top layer is only metastable. Another, in which the bonds far from them change by 0.48 Å, lies 0.43 eV a cell lower in r²SCAN+rVV10. No barrier towards the lower film was calculated, so this one may only rest on a shoulder on the way there.", "The film with the dopants in the second layer is only metastable. Another, in which the bonds far from them change by 0.48 Å, lies 0.20 eV a cell lower in r²SCAN+rVV10. No barrier towards the lower film was calculated, so this one may only rest on a shoulder on the way there.", "The film with the dopants in the middle is only metastable. Another, in which the bonds far from them change by 0.54 Å, lies 1.75 eV a cell lower in r²SCAN+rVV10. No barrier towards the lower film was calculated, so this one may only rest on a shoulder on the way there.", "With the dopants in the middle, it was found to keep its phase only in another form than like films', far above one that doesn't, so the values that count from there shouldn't be compared with like films'.", "With the dopants in the middle, the bonds of a face's layer change by 0.37 Å, though the film passes our mark, so the values that count from it include that rearrangement.", "The undoped film may have such a lower form too, whether or not its own record has found one, so this doesn't show that the dopants cause it."]}, "run_times": ["a crystal's r²SCAN+rVV10 relaxation in VASP, with steps from PET-MAD, 2 runs (12 atoms): 246 to 473 s each on 16 vCPUs (AMD EPYC).", "a search of the faces with the learned potential PET-MAD, 2 runs (72 atoms): 333 to 535 s each on 16 vCPUs (AMD EPYC).", "a film's r²SCAN+rVV10 relaxation in VASP, with steps from PET-MAD, 18 runs (71 to 72 atoms): 858 to 2,292 s each on 16 vCPUs (AMD EPYC, Intel Xeon).", "a search of the dopants' sites with the learned potential PET-MAD, 12 runs (71 atoms): 365 to 689 s each on 32 vCPUs (AMD EPYC, Intel Xeon).", "a search of the dopants' sites with the learned potential PET-MAD, 6 runs (71 atoms): 89 to 190 s each on 8 vCPUs (AMD EPYC, Intel Xeon).", "a film's single points in VASP, in r²SCAN+rVV10, r²SCAN, PBEsol and the LDA, with Bader's charges by critic2, 4 runs (71 to 72 atoms): 1,110 to 1,463 s each on 16 vCPUs (AMD EPYC, Intel Xeon).", "a film's one-shot HSE06 single point in VASP, after one in r²SCAN+rVV10, 4 runs (71 to 72 atoms): 871 to 1,492 s each on 32 vCPUs (AMD EPYC, Intel Xeon).", "a crystal's single points in VASP, in r²SCAN+rVV10, r²SCAN, PBEsol and the LDA, with Bader's charges by critic2, 2 runs (2 to 12 atoms): 99 to 261 s each on 8 vCPUs (AMD EPYC).", "a crystal's one-shot HSE06 single point in VASP, after one in r²SCAN+rVV10, 3 runs (2 to 12 atoms): 41 to 313 s each on 8 vCPUs (AMD EPYC).", "a crystal's r²SCAN+rVV10 relaxation in VASP, with steps from PET-MAD (2 atoms): 77 s on 8 vCPUs (AMD EPYC).", "a crystal's single points in VASP, in r²SCAN+rVV10, r²SCAN, PBEsol and the LDA, with Bader's charges by critic2 (12 atoms): 176 s on 16 vCPUs (AMD EPYC)."]}